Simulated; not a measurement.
{"formula": "Cs3Sb2Br6Cl3", "space_group": "P-3m1", "property": "refractive index and optical absorption", "method": {"name": "r²SCAN+rVV10 by independent particles, moved to HSE06's gap, without excitons, local fields, phonons or spin–orbit coupling", "program": "dft", "known_error": "In our tests on 54 crystals with direct gaps over 1.2 eV, it missed the refractive index measured below the gap by 3% on average, while Abbe numbers were about a quarter too high, and absorption near the edge was often only half the measured."}, "notes": ["If p, d or f levels of Sb form a band edge, spin–orbit coupling mixes them, which can shrink the spread between polarisations.", "The onsets share the error of HSE06's gap. In our tests on 31 oxides and halides of Zn, Cd, Ga, In, Ge, Sn or Sb, HSE06's gap was nearly always narrower than the measured one, by 0.55 eV on average.", "The remaining notes are on the crystal's structure and ground state.", "The gap of a halide in r²SCAN+rVV10 is typically 25 to 35% too narrow, by our tests."], "caution": "Some of these results are doubtful; see the notes after them.", "values": {"refractive_index_at_long_wavelengths": 2.11, "electronic_permittivity": 4.46, "refractive_index_at_589_nm": 2.3, "refractive_index_at_589_nm_by_polarisation": {"across c": 2.3, "along c": 2.28}, "birefringence_at_long_wavelengths": 0.02, "birefringence_at_589_nm": 0.022, "abbe_number": null, "onset_of_direct_absorption_at_1_per_μm_eV": 2.6, "onset_above_band_gap_eV": 0.04, "onset_of_direct_absorption_at_10_per_μm_eV": 2.98, "direct_absorption_at_589_nm_per_μm": 0, "efficiency_of_an_ideal_solar_cell_0.5_μm_thick_by_direct_absorption_percent": 10.2}, "structure": {"cell": {"a": 7.717, "c": 9.439}, "sites": [["Cs", "1a", 0, 0, 0], ["Cs", "2d", "1/3", "2/3", 0.3235], ["Sb", "2d", "1/3", "2/3", 0.8195], ["Br", "6i", 0.1668, 0.8332, 0.6648], ["Cl", "3e", 0.5, 0, 0]], "relaxed_in": "r²SCAN+rVV10", "starting_structure": "a calculated one, made by putting other elements into a structure from the Materials Project or the Crystallography Open Database and relaxing it with the learned potential PET-OMat"}, "ground_state": {"method": "r²SCAN+rVV10", "program": "dft", "energy_above_hull_meV_per_atom": 0, "magnetic_order": "none"}, "notes_on_the_results": {"notes": ["Every transition is moved up by 0.41 eV, which makes the least direct gap 2.55 eV, as in HSE06. That is also its band gap.", "The transition across r²SCAN+rVV10's least direct gap, at Γ, is allowed: its Kane energy 2|p|²/m is 2.10 eV, as a mean over polarisations (0.00 across c and 6.3 along c).", "Some polarisation reaches 1 per μm at 2.56 eV, and at 2.86 eV all of them do, a spread of 0.31 eV. By axis, it is first reached at 2.86 eV across c and 2.56 eV along c.", "Up to 10 eV, the mean ε₂, smoothed by 0.1 eV, has 5 peaks, of which the lowest in energy and the most prominent are 5.2 at 3.4 eV, 3.3 at 4.6 eV, 4.9 at 5.7 eV and 4.6 at 8.5 eV.", "The mean index rises by 0.2528 from 656 to 486 nm, for an Abbe number of 5.1, which doesn't count, since the crystal absorbs at or near those wavelengths.", "Sunlight (AM1.5G) offers 5.6 mA/cm² above the band gap of 2.55 eV, of which a film 500 nm thick on a mirror, with no reflection at its front, absorbs 4.9. With only the radiative loss of a perfect absorber with that gap, a film's efficiency would be 10.2%.", "Spin–orbit coupling, which is left out, narrows the least direct gap by 0.10 eV, and may move the onsets by as much.", "The remaining notes are on the crystal's structure and ground state.", "The crystal's relaxation began in space group P321 with 14 atoms in the primitive cell, and ended within 0.03 Å of the higher symmetry of space group P-3m1."]}, "run_times": {"this_property": ["HSE06 single point with band energies (14 atoms, 18 k-points, bands at 2 k-points): 54 s on 16 vCPUs (Intel Xeon).", "r²SCAN+rVV10 single point with independent-particle optics (14 atoms, 36 k-points, 143 bands, k·p interpolation between the k-points): 2.0 min on 4 vCPUs (Intel Xeon).", "r²SCAN+rVV10 single point with independent-particle optics (14 atoms, 36 k-points, 1 k-point for the optics, 29 empty bands): 51 s on 4 vCPUs (Intel Xeon).", "Together these used 26 vCPU-minutes."]}}